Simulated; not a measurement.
{"formula": "C8H5NO2", "space_group": "P-1", "property": "electric field gradients and quadrupole couplings", "method": {"name": "r²SCAN+rVV10", "program": "dft", "known_error": "In our tests on 74 crystals, 83 quadrupole couplings of various elements lay typically 10% from the measured ones, and within 25% four times in five, though small ones can be far off."}, "notes": ["The gradients are for atoms at rest. Vzz is the tensor's principal value of largest size. A coupling is the size of eQVzz/h, for the isotope's tabulated quadrupole moment Q (Stone, IAEA, INDC(NDS)-0833, 2021). A site's number counts its element's sites in the structure's order.", "Our tests had no ²H, and no ¹⁴N in a molecule. Where water or a CH₃, NH₃ or NH₄ group turns, a measured coupling is an average, and can be far smaller.", "The remaining notes are on the crystal's structure and ground state.", "In a crystal of molecules, the gap in r²SCAN+rVV10 was typically 35 to 45% narrower than by G₀W₀ in our tests."], "values": {"sites": {"C1": {"Vzz_1e21_V_per_m2": 3.85, "asymmetry": 0.29}, "C2": {"Vzz_1e21_V_per_m2": 2.48, "asymmetry": 0.28}, "C3": {"Vzz_1e21_V_per_m2": 4.08, "asymmetry": 0.26}, "C4": {"Vzz_1e21_V_per_m2": -1.77, "asymmetry": 0.03}, "C5": {"Vzz_1e21_V_per_m2": 2.88, "asymmetry": 0.31}, "C6": {"Vzz_1e21_V_per_m2": -3.72, "asymmetry": 0.56}, "C7": {"Vzz_1e21_V_per_m2": -3.69, "asymmetry": 0.05}, "C8": {"Vzz_1e21_V_per_m2": 3.48, "asymmetry": 0.45}, "H1": {"Vzz_1e21_V_per_m2": 2.77, "asymmetry": 0.08, "isotope": "2H", "quadrupole_coupling_size_MHz": 0.192, "highest_NQR_line_MHz": 0.147}, "H2": {"Vzz_1e21_V_per_m2": 2.76, "asymmetry": 0.09, "isotope": "2H", "quadrupole_coupling_size_MHz": 0.19, "highest_NQR_line_MHz": 0.147}, "H3": {"Vzz_1e21_V_per_m2": 2.68, "asymmetry": 0.08, "isotope": "2H", "quadrupole_coupling_size_MHz": 0.185, "highest_NQR_line_MHz": 0.142}, "H4": {"Vzz_1e21_V_per_m2": 2.71, "asymmetry": 0.07, "isotope": "2H", "quadrupole_coupling_size_MHz": 0.187, "highest_NQR_line_MHz": 0.144}, "H5": {"Vzz_1e21_V_per_m2": 3.13, "asymmetry": 0.09, "isotope": "2H", "quadrupole_coupling_size_MHz": 0.216, "highest_NQR_line_MHz": 0.167}, "O1": {"Vzz_1e21_V_per_m2": 12.9, "asymmetry": 0.29, "isotope": "17O", "quadrupole_coupling_size_MHz": 7.96, "highest_NQR_line_MHz": 2.35}, "O2": {"Vzz_1e21_V_per_m2": -15.1, "asymmetry": 0.28, "isotope": "17O", "quadrupole_coupling_size_MHz": 9.37, "highest_NQR_line_MHz": 2.77}, "N": {"Vzz_1e21_V_per_m2": -7.89, "asymmetry": 0.13, "Vzz_axis": "towards a neighbouring C", "isotope": "14N", "quadrupole_coupling_size_MHz": 3.9, "highest_NQR_line_MHz": 3.05}}}, "structure": {"cell": {"a": 3.657, "b": 7.132, "c": 12.333, "alpha": 95.21, "beta": 92.82, "gamma": 100.25}, "sites": [["C", "2i", 0.0114, 0.4616, 0.2121], ["C", "2i", 0.0613, 0.8937, 0.2899], ["C", "2i", 0.0767, 0.2635, 0.6553], ["C", "2i", 0.102, 0.4565, 0.6895], ["C", "2i", 0.1804, 0.5473, 0.1281], ["C", "2i", 0.2135, 0.9009, 0.1895], ["C", "2i", 0.2663, 0.5921, 0.6196], ["C", "2i", 0.2826, 0.7442, 0.1115], ["H", "2i", 0.0371, 0.6935, 0.7979], ["H", "2i", 0.0525, 0.0331, 0.3321], ["H", "2i", 0.182, 0.2306, 0.5765], ["H", "2i", 0.2539, 0.451, 0.0628], ["H", "2i", 0.4169, 0.061, 0.0842], ["O", "2i", 0.3213, 0.0729, 0.1577], ["O", "2i", 0.4405, 0.7934, 0.028], ["N", "2i", 0.4011, 0.7083, 0.5667]], "relaxed_in": "r²SCAN+rVV10", "starting_structure": "a measured one from the Crystallography Open Database"}, "ground_state": {"method": "r²SCAN+rVV10", "program": "dft", "energy_above_hull_meV_per_atom": 336, "magnetic_order": "none"}, "notes_on_the_results": {"notes": ["By Löwdin's projections, N's p orbital along the axis of Vzz holds 1.49 electrons, and the two across it 1.11 each on average. These counts move charge from anions to cations, so they compare only between sites with like neighbours, and to about 0.03 electron. In our tests such counts followed large changes of a gradient, but not always those of about 10%.", "The remaining notes are on the crystal's structure and ground state.", "Its volume ends 7% smaller than in the measured structure from which it began. The calculation leaves out thermal and zero-point expansion.", "Another structure of this formula, one from the Materials Project in space group P2_1/c, made of separate C₈H₅O₂N molecules whose atoms are bonded differently, lies 133 meV per atom below the crystal."]}, "run_times": {"this_property": ["r²SCAN+rVV10 single point with electric field gradients (32 atoms, 144 k-points): 15 s on 16 vCPUs (AMD EPYC).", "r²SCAN+rVV10 single point (32 atoms, 144 k-points): 22 s on 16 vCPUs (AMD EPYC).", "Together these used 9.9 vCPU-minutes."]}}